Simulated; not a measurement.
{"formula": "Ni2SeS", "space_group": "Cmm2", "property": "lattice thermal conductivity", "of": {"temperature_K": 300}, "method": {"name": "the phonons' Boltzmann equation with three-phonon, four-phonon and isotope scattering but none by electrons, and wave-like tunnelling between branches, on forces from r²SCAN", "program": "The DFT code, phono3py 4.13 and FourPhonon 1.3, with our own scripts for the force constants", "known_error": "In our test on six metals, against the lattice's part in published calculations that have the electrons' scattering, three came within 15% and three were about 2 to 4 times too high, and four carbides and nitrides that we checked for their high values were 4 to 9 times too high."}, "notes": ["Se and S are ordered here on sites with like surroundings, over which a real sample may mix them at random. The conductivity is the ordered model's. Scattering by disorder is left out, so the disordered alloy's may be several times lower, above all where it mixes unlike masses.", "The conductivity is a mean over directions, for the perfect lattice as it is at 0 K, whether or not that survives to this temperature.", "The force constants were fitted to the forces in 178 randomly displaced supercells, without the long-range forces of Born charges, which need a gap.", "In r²SCAN the crystal has no gap, or one of under 0.1 eV. Heat that electrons carry, which is most of a good metal's, is left out, and so is their scattering of phonons. In our test, InAs, InSb and black phosphorus, whose calculated gaps are under 0.1 eV, came within 13% of their measured conductivities. Cu, TiC and θ-TaN came within 15% of the lattice's part in published calculations that have that scattering, but W was 4 times as high. Al was about 2 to 3.5 times as high as published even without it. TiN, HfN, TaC and NbC, which were checked for their high values, were 4 to 9 times as high as published lattice parts.", "The strongest bonds set the cubic forces' share, which says little of a loosely held atom.", "The carriers' medians are weighted by the heat that each mode carries, and that of the free path needn't be the product of the other two. These medians follow whichever modes still carry the heat, so more scattering can raise them.", "Branches are counted from the lowest at each wavevector.", "The phonons' mesh has 1,386 wavevectors, and a listed mode's share of the heat is that of all its equivalent wavevectors together. The modes nearest Γ also stand for the longer waves that the mesh misses, so their shares, and those of the lowest frequencies, depend on the mesh.", "Tunnelling between branches is in the conductivity, and is left out of the shares of the heat and of the medians.", "An element's sites are numbered in the order in which the structure lists them.", "The heat capacity and the diffusivity too are the vibrations' alone.", "The supercells' electrons are smeared by 0.2 eV, which weakens any anomaly that comes from the Fermi surface.", "Wavevectors q are in the reciprocal axes of the conventional cell."], "caution": "Some of these results are doubtful; see the notes after them.", "values": {"conductivity_W_per_m_K": 2.6, "conductivity_by_axis_W_per_m_K": {"a": 2.5, "b": 2.7, "c": 2.5}, "isotopically_pure_conductivity_W_per_m_K": 2.6, "conductivity_in_100_nm_grains_W_per_m_K": 1.8, "conductivity_by_axis_within_one_100_nm_grain_W_per_m_K": {"a": 1.8, "b": 1.9, "c": 1.8}, "frequency_below_which_heat_is_carried_in_100_nm_grains_cm-1": {"50%": 44, "90%": 77}, "percent_of_heat_by_the_lowest_three_branches_in_100_nm_grains": 89, "lattice_thermal_diffusivity_mm2_per_s": 1.2, "isochoric_heat_capacity_MJ_per_m3_K": 2.18, "heat_carriers": {"median_free_path_nm": 34, "median_speed_km_per_s": 1.9, "median_lifetime_ps": 16, "percent_of_heat_capacity_that_carries_half_the_heat": 1.0}, "frequency_below_which_heat_is_carried_cm-1": {"50%": 38, "90%": 69}, "percent_of_heat_by_frequency_cm-1": {"0 to 20": 14, "20 to 30": 20, "30 to 40": 20, "40 to 50": 19, "50 to 60": 11, "60 to 70": 8, "70 to 80": 3, "80 to 90": 2, "over 90": 4}, "percent_of_heat_by_branch": {"1": 31, "2": 30, "3": 30, "4": 2, "5": 1, "6": 1, "7 to 24": 4}, "modes_that_carry_the_most_heat": [{"branch": 3, "at": "q = (0, 1/7, 0)", "equivalent_wavevectors": 2, "frequency_cm-1": 23, "speed_km_per_s": 3.5, "lifetime_ps": 53, "percent_of_heat": 2.4}, {"branch": 3, "at": "q = (1/9, 0, 0)", "equivalent_wavevectors": 2, "frequency_cm-1": 20, "speed_km_per_s": 3.9, "lifetime_ps": 58, "percent_of_heat": 2.3}, {"branch": 3, "at": "q = (1/9, 0, 1/11)", "equivalent_wavevectors": 4, "frequency_cm-1": 29, "speed_km_per_s": 3.6, "lifetime_ps": 30, "percent_of_heat": 2.1}, {"branch": 3, "at": "q = (0, 1/7, 1/11)", "equivalent_wavevectors": 4, "frequency_cm-1": 32, "speed_km_per_s": 3.5, "lifetime_ps": 26, "percent_of_heat": 1.8}, {"branch": 3, "at": "q = (1/9, 1/7, 0)", "equivalent_wavevectors": 4, "frequency_cm-1": 31, "speed_km_per_s": 3.6, "lifetime_ps": 23, "percent_of_heat": 1.7}, {"branch": 1, "at": "q = (0, 1/7, 0)", "equivalent_wavevectors": 2, "frequency_cm-1": 12, "speed_km_per_s": 1.9, "lifetime_ps": 120, "percent_of_heat": 1.7}, {"branch": 1, "at": "q = (1/9, 1/7, 0)", "equivalent_wavevectors": 4, "frequency_cm-1": 15, "speed_km_per_s": 1.9, "lifetime_ps": 80, "percent_of_heat": 1.7}, {"branch": 3, "at": "q = (1/9, 1/7, 1/11)", "equivalent_wavevectors": 8, "frequency_cm-1": 37, "speed_km_per_s": 3.4, "lifetime_ps": 14, "percent_of_heat": 1.6}], "heat_capacity_weighted_anharmonic_linewidth_percent_of_frequency": 3.1, "cubic_forces_at_classical_thermal_displacements_percent_of_harmonic": 26, "four_phonon_percent_of_heat_carrying_phonons_scattering": 7, "tunnelling_percent_of_conductivity": 4}, "structure": {"cell": {"a": 7.246, "b": 7.423, "c": 5.175}, "sites": [["Ni", "2a", 0, 0, 0], ["Ni", "2a", 0, 0, 0.4963], ["Ni", "4c", 0.25, 0.25, 0.0201], ["Se", "4d", 0.2665, 0, 0.748], ["S", "4e", 0, 0.2383, 0.2512]], "relaxed_in": "r²SCAN", "starting_structure": "a calculated one from the Open Quantum Materials Database"}, "ground_state": {"method": "r²SCAN", "program": "dft", "energy_above_hull_meV_per_atom": 91, "magnetic_order": "none"}, "notes_on_the_results": {"notes": ["Its phonons live so long that scattering by electrons, which is left out, may well dominate. So the conductivity may be several times too high, and fall too fast with temperature.", "The conductivity would be 8% higher without four-phonon scattering, and 1% higher in the relaxation-time approximation.", "Our own correction for the longest sound waves, which phono3py's mesh samples poorly, gives 11% of the conductivity.", "The grains' walls are taken to scatter every phonon. The conductivity in grains includes 0.11 W/(m K) of tunnelling, which was calculated again with the walls' scattering added to the modes' widths. The values by axis within one grain include tunnelling.", "Tunnelling isn't calculated again for the mean values without four-phonon scattering and with one isotope of each element, but is held at 0.11 W/(m K).", "By the fitted force constants, the lowest optical mode at Γ is 92 cm⁻¹, with 50% of its kinetic energy on Ni (28% on Ni3 and 21% on Ni2) and 46% on Se; and the lowest mode of the waves that double the cell, at q = (1/2, 1/2, 1/2), is 44 cm⁻¹, with 51% of its kinetic energy on Ni (27% on Ni3 and 24% on Ni2), 37% on Se and 11% on S. A mode can be low because its atoms are heavy, so these shares needn't show which atom is held most loosely.", "A separate calculation of its harmonic spectrum, by frozen waves, found no imaginary mode at its own wavevectors."]}, "run_times": {"this_property": ["Drawing of randomly displaced supercells: 1 s on 4 vCPUs (Intel Xeon).", "r²SCAN single point, 182 runs: from 13 s (24 atoms, 48 k-points) to 43 s (40 atoms, 36 k-points) on 16 vCPUs (AMD EPYC), summing to 76 min.", "phono3py and FourPhonon, phonon Boltzmann transport with three-phonon scattering and randomly sampled four-phonon processes, after a fit of force constants to given forces (8 atoms, 1,386 three-phonon q-points): 7.5 min on 16 vCPUs (AMD EPYC).", "Together these used 22 vCPU-hours."]}}